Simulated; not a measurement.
{"formula": "Ba4Te3Se", "space_group": "Cmmm", "property": "relaxed structure and formation energy", "method": {"name": "r²SCAN+rVV10", "program": "dft", "known_error": "On compounds with a large volume per atom in our tests, it missed measured formation enthalpies by 0.06 eV per atom and volumes by 1.7% on average. Its competing phases and elements may have used any of our builds. Put on one zero, their energies agreed within 0.13 meV per atom in nine of ten, but about one magnetic run in fifty ended in another state."}, "notes": ["A learned potential took the relaxation's first steps, and DFT finished it. No distortion of lower symmetry was looked for, except any that an order of spins or orbitals brings, so the crystal may be unstable against one.", "The values with spin–orbit coupling rest on a further run, with no atom moved. All the others leave it out.", "The hull is built from a list of measured and predicted phases of these elements, in the same method. Most of those were relaxed by a learned potential and then loosely by DFT, which in a few left the potential's cell as it was.", "A label such as Ba1 counts that element's sites, in the structure's order.", "The formation energy is relative to bcc Ba, trigonal Te and trigonal Se.", "Our list of phases has no other structure of this formula, so none was compared.", "The gap in r²SCAN+rVV10 is typically 20 to 30% too narrow, by our tests.", "With spin–orbit coupling a gap in r²SCAN+rVV10 is usually too narrow, so it needn't be nearer the real one than the gap without."], "structure": {"cell": {"a": 9.788, "b": 13.833, "c": 4.888}, "sites": [["Ba", "4g", 0.2403, 0, 0], ["Ba", "4j", 0, 0.2448, 0.5], ["Te", "2c", 0.5, 0, 0.5], ["Te", "4e", 0.25, 0.25, 0], ["Se", "2d", 0, 0, 0.5]], "relaxed_in": "r²SCAN+rVV10", "before_relaxation": {"source": "a calculated one from the Alexandria database", "space_group": "Cmmm", "cell": {"a": 9.895, "b": 13.979, "c": 4.936}, "sites": [["Ba", "4g", 0.2406, 0, 0], ["Ba", "4j", 0, 0.2451, 0.5], ["Te", "2c", 0.5, 0, 0.5], ["Te", "4e", 0.25, 0.25, 0], ["Se", "2d", 0, 0, 0.5]]}}, "values": {"formation_energy_eV_per_atom": -2.169, "energy_above_hull_meV_per_atom": 15, "cohesive_energy_eV_per_atom": 4.56, "band_gap_eV": 1.92, "gap_is_direct": true, "least_direct_gap_eV": 1.92, "density_g_per_cm3": 5.07, "volume_Å3_per_atom": 41.36, "magnetic_order": "none", "formation_energy_with_spin_orbit_eV_per_atom": -2.164, "band_gap_with_spin_orbit_eV": 1.68, "least_direct_gap_with_spin_orbit_eV": 1.68, "dimensions_of_bonding": 3, "is_polar": false, "nearest_neighbours_Å": {"Ba–Se": 3.39, "Ba–Te": 3.46}, "neighbours": {"Ba1": "2 Se at 3.39 Å and 4 Te (2 at 3.46 and 2 at 3.53 Å) [BaSe₂Te₄ octahedron]", "Ba2": "1 Se at 3.39 Å and 5 Te (4 at 3.46 and 1 at 3.53 Å) [BaSeTe₅ octahedron]", "Te1": "6 Ba at 3.53 Å", "Te2": "6 Ba at 3.46 Å", "Se": "6 Ba at 3.39 Å"}, "lowest_mixture_of_other_formulas": [{"formula": "BaTe", "space_group": "Fm-3m", "share_of_atoms": 0.75, "formation_energy_eV_per_atom": -2.114, "structure_is_from": "the Materials Project"}, {"formula": "BaSe", "space_group": "Fm-3m", "share_of_atoms": 0.25, "formation_energy_eV_per_atom": -2.395, "structure_is_from": "the Materials Project"}], "energy_above_that_mixture_meV_per_atom": 15}, "notes_on_the_results": {"notes": ["Through its 4 Te and 2 Se, Ba1 shares edges with 12 Ba, and corners with 6 Ba (Ba–Se/Te–Ba 180°). Through its 5 Te and 1 Se, Ba2 shares edges with 12 Ba, and corners with 6 Ba (Ba–Se/Te–Ba 180°).", "The relaxed crystal is itself among the listed phases, one from Alexandria.", "No moments survive from a start with parallel spins.", "The band gap is direct, at Γ."]}, "run_times": {"relaxation_and_ground_state": ["The learned potential PET-MAD, first guess at the structure, which DFT may not use (8 atoms): 11 s on 4 vCPUs (Intel Xeon).", "r²SCAN+rVV10 single point, 2 runs (8 atoms): 9 s (16 k-points) and 16 s (32 k-points, spin-polarised) on 4 vCPUs (AMD EPYC).", "r²SCAN+rVV10 relaxation (8 atoms, 32 k-points, 4 steps): 16 s on 4 vCPUs (AMD EPYC).", "r²SCAN+rVV10 relaxation (8 atoms, 120 k-points, 3 steps): 7 s on 16 vCPUs (AMD EPYC).", "r²SCAN+rVV10 single point with band energies, 2 runs (8 atoms, 32 k-points): 17 s (bands at 18 k-points) and 22 s (bands at 45 k-points) on 4 vCPUs (AMD EPYC).", "r²SCAN+rVV10+SOC single point with band energies, 2 runs (8 atoms, 16 k-points): 10 s (bands at 10 k-points) and 10 s (with a search for the band edges over many further k-points) on 16 vCPUs (AMD EPYC).", "Together these used 13 vCPU-minutes."]}}